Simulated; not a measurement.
{"formula": "Rb3Ac3HfO8", "space_group": "R-3m", "property": "orbital make-up of the electronic states", "method": {"name": "r²SCAN, with Löwdin's projections of the states", "program": "our DFT code", "known_error": "In our tests on 61 crystals, our DFT code and VASP agreed within 0.05 eV on a centre and 1 point on a share nine times in ten, but another choice of orbitals often changes a share by 10 to 60% of itself, and typically moves a centre by 0.1 eV, or by 0.3 for an early metal's d and 0.7 for a metal's p."}, "notes": ["Our DFT code projects the states on free atoms' orbitals, made orthogonal by Löwdin's method, and our own script averages over energy, so counts and shares are approximate.", "A shell's centre is the mean energy of the middle 80% of its filled states, over all its element's atoms, and its marks are the means around their 10% and 90% points. Its count includes its share of the bonds, so a formally empty shell has one too.", "What a shell has below the lowest energy that is counted, as in the 2s bands of N, O and F, is left out, so its count can be short.", "Energies are from the valence-band top, and states are counted down to −12 eV, or −17 for Rb 4p. A shell may have gaps between its marks, so its centre is a mean and needn't be a level. Weight in a distant band can pull a mark far out, and the centre too.", "The shares of the highest filled and the lowest empty state are means over any states that are degenerate with them. Those within 0.3 eV can differ, since a flatter band nearby can outweigh that state.", "The d shell of Ac is wide enough to take in part of the neighbours' states, so its weight in the filled states can be too high.", "The f shell of Ac is empty in the free atom, so its count is mixed in from other states, and its weight in the filled states depends much on the projection.", "These states are calculated without spin–orbit coupling, which would split Hf 5d and Rb 4p.", "The remaining notes are on the crystal's structure and ground state.", "The gap in r²SCAN is typically 20 to 30% too narrow, by our tests.", "With spin–orbit coupling a gap in r²SCAN is usually too narrow, so it needn't be nearer the real one than the gap without."], "caution": "Some of these results are doubtful; see the notes after them.", "values": {"filled_shells": {"Rb 4p": {"electrons_per_atom": 5.9, "centre_eV": -10.07, "lower_mark_eV": -10.4, "upper_mark_eV": -9.8}, "Ac 6d": {"electrons_per_atom": 1.1, "centre_eV": -1.9, "lower_mark_eV": -3.5, "upper_mark_eV": -0.8}, "Ac 5f": {"electrons_per_atom": 0.5, "centre_eV": -1.32, "lower_mark_eV": -4.4, "upper_mark_eV": -0.4}, "Hf 5d": {"electrons_per_atom": 1.7, "centre_eV": -2.17, "lower_mark_eV": -2.7, "upper_mark_eV": -1.1}, "O 2p": {"electrons_per_atom": 4.9, "centre_eV": -1.35, "lower_mark_eV": -2.5, "upper_mark_eV": -0.4}}, "shares_within_0.3_eV_of_the_valence_band_top_percent": {"O 2p": 89, "Ac 5f": 2, "Ac 6d": 1, "the rest": 8}, "shares_within_0.3_eV_of_the_conduction_band_bottom_percent": {"Ac 6d": 30, "O 2p": 11, "the rest": 58}, "shares_of_the_highest_filled_state_percent": {"O 2p": 90, "Ac 5f": 1, "the rest": 9}, "shares_of_the_lowest_empty_state_percent": {"Ac 6d": 28, "O 2p": 9, "the rest": 63}}, "structure": {"cell": {"a": 7.421, "c": 19.809}, "sites": [["Rb", "9d", 0.5, 0, 0.5], ["Ac", "9e", 0.5, 0, 0], ["Hf", "3a", 0, 0, 0], ["O", "6c", 0, 0, 0.2707], ["O", "18h", 0.1433, 0.8567, 0.0557]], "relaxed_in": "r²SCAN", "starting_structure": "a calculated one from the Alexandria database"}, "ground_state": {"method": "r²SCAN", "program": "our DFT code", "energy_above_hull_meV_per_atom": 69, "magnetic_order": "none"}, "notes_on_the_results": {"notes": ["The highest energy at which Rb 4p holds most of the states is −9.72 eV, and the next band begins 6.60 eV above that.", "The rest of the states lies in shells that aren't named, such as most elements' outer s, or in no orbital, as between the atoms. At the conduction-band bottom it is so large that the named shells are a poor description. Most metals' empty p shells aren't projected on, so their neighbours' counts and shares take in part of that weight."]}, "run_times": {"this_property": ["Our DFT code, r²SCAN single point with density of states (15 atoms, 4×4×4 k-mesh, 9×9×9 k-mesh for the density of states): 33 s on 16 vCPUs (Intel Xeon)."]}}